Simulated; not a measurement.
{"material": "monolayer MoSSe (Se side down) on ZrTe₂", "family": "contacts to monolayer semiconductors", "design": {"channel": "Se-down-MoSSe", "contact": "ZrTe2", "face": null}, "system": "monolayer MoSSe (Se side down) on ZrTe₂", "channel": "MoSSe (Se side down)", "contact": "ZrTe₂", "contact_structure": "1T", "contact_face": "(0001)", "method": "One unstrained sheet on a slab of the contact, relaxed in r²SCAN+rVV10 by our DFT code, with 0.1 eV of Gaussian smearing, from a structure that the learned potential PET-MAD had chosen and relaxed. The free sheet's HSE06 band edges, with spin–orbit shifts from r²SCAN in VASP, are placed by the electrostatic potential at the sheet's innermost atoms. The values are the cells' weighted mean.", "check_against_measurements": {"summary": "Against published spectra of 18 monolayers on clean conductors (such as those of Bruix et al.), hole barriers were 0.20 eV off (root mean square, and 0.64 at worst), and the change from one channel to another 0.13 eV off, while three monolayer transistors' electron barriers (Xing et al. and Liu et al.) were 0.16 to 0.63 eV under the calculated ones. The change from one contact to another is much less sure: in those spectra it was 0.23 eV off, no better than predicting no change (0.20), and in devices, mostly of thicker flakes that were calculated as one sheet, it was 0.34 eV off against 0.42, a gain that rests on one laboratory's series, with only 5 of 14 large calculated changes measured at half their size or more. One more measured contact gave no result, as its relaxation didn't settle. A later comparison, with one spectrum each of MoSSe, WSSe, PtTe₂, phosphorene, arsenene and PbI₂ (such as that of Sakano et al.), was worse: their hole barriers were 0.38 eV off (0.73 for phosphorene), and a change of channel 0.41 eV, against 0.73 for predicting none. Beyond those, only the dichalcogenides of Mo and W, PtSe₂, InSe and GaSe were compared. The other properties, the metallic compounds and most of the other contacts weren't.", "properties": {"electron barrier": {"bar": "missed, with an error of 0.23 eV in a change of contact in spectra, against 0.20 for predicting no change, though it met the bar in devices and, over all the spectra, for a change of channel", "least_change_taken_as_resolved": "0.45 eV"}, "hole barrier": {"bar": "missed, with an error of 0.23 eV in a change of contact in spectra, against 0.20 for predicting no change, though it met the bar in devices and, over all the spectra, for a change of channel", "least_change_taken_as_resolved": "0.45 eV"}}, "failed": {"a barrier's change between two contacts, against spectra": "an error in a change of 0.23 eV, against a bar of 0.40 and 0.20 for predicting no change, though it beat that against devices"}}, "limits": "This is an ideal, clean and static contact to an undoped sheet, unlike a metal that is evaporated straight onto one. The free sheet's edges are moved rigidly, which leaves out the contact's screening of the gap and the mixing of their states. Barriers read from transistors can be far lower. Only pure Fe, Co and Ni have spin, and no charge density wave is looked for, though a contact's free top layer can relax into one. The sheet can shift one thin slab's work function by up to about 0.3 eV.", "notes": ["its edges are moved with the potential at its middle, so once carriers enter a band that lies on one side, the barriers can be off by about 0.3 eV"], "definitions": "The electron barrier is the sheet's conduction edge less the Fermi level, and the hole barrier the Fermi level less its valence edge. The spacing is between the two facing planes of atoms. The work of separation parts the two without letting either relax.", "free_sheet": {"structure": "Janus 2H", "lattice_A": [3.237, 3.237], "ionisation_energy_eV": 5.588, "electron_affinity_eV": 3.641}, "values": {"electron_barrier_eV": 1.316, "hole_barrier_eV": 0.631, "work_function_of_slab_underside_eV": 5.034, "vacuum_level_change_on_adding_sheet_eV": 0.666, "rigid_work_of_separation_J_per_m2": 0.271, "spacing_between_outer_planes_A": 3.582}, "cells": [{"contact_thickness": "2 layers", "contact_strains": [-0.0254, -0.0254], "area_A2": 117.94, "weight": 0.445, "values": {"electron_barrier_eV": 1.265, "hole_barrier_eV": 0.682, "work_function_of_slab_underside_eV": 4.98, "vacuum_level_change_on_adding_sheet_eV": 0.668, "rigid_work_of_separation_J_per_m2": 0.279, "spacing_between_outer_planes_A": 3.589}, "largest_force_eV_per_A": 0.021, "structure_from_learned_potential": {"cell_A": [[-3.237, 11.212, 0.0], [-8.092, -8.409, 0.0], [0.0, 0.0, 31.609]], "symbols": ["Mo", "S", "Se", "Mo", "S", "Se", "Mo", "S", "Se", "Mo", "S", "Se", "Mo", "S", "Se", "Mo", "S", "Se", "Mo", "S", "Se", "Mo", "S", "Se", "Mo", "S", "Se", "Mo", "S", "Se", "Mo", "S", "Se", "Mo", "S", "Se", "Mo", "S", "Se", "Te", "Te", "Te", "Te", "Te", "Te", "Te", "Te", "Te", "Zr", "Zr", "Zr", "Zr", "Zr", "Zr", "Zr", "Zr", "Zr", "Te", "Te", "Te", "Te", "Te", "Te", "Te", "Te", "Te", "Te", "Te", "Te", "Te", "Te", "Te", "Te", "Te", "Te", "Zr", "Zr", "Zr", "Zr", "Zr", "Zr", "Zr", "Zr", "Zr", "Te", "Te", "Te", "Te", "Te", "Te", "Te", "Te", "Te"], "positions_A": [[-7.573, -6.334, 23.054], [-7.575, -4.47, 24.589], [-7.563, -4.46, 21.376], [-9.19, -3.534, 23.06], [-9.2, -1.669, 24.595], [-9.178, -1.664, 21.384], [-10.809, -0.731, 23.058], [-10.812, 1.138, 24.59], [-10.807, 1.138, 21.378], [-5.951, -3.532, 23.069], [-5.954, -1.668, 24.608], [-5.946, -1.655, 21.405], [-7.572, -0.732, 23.082], [-7.581, 1.142, 24.605], [-7.568, 1.13, 21.4], [-9.194, 2.073, 23.065], [-9.195, 3.946, 24.587], [-9.19, 3.936, 21.373], [-4.334, -0.725, 23.085], [-4.335, 1.148, 24.608], [-4.345, 1.142, 21.404], [-5.959, 2.076, 23.08], [-5.958, 3.953, 24.594], [-5.96, 3.934, 21.383], [-7.576, 4.878, 23.059], [-7.569, 6.745, 24.591], [-7.568, 6.753, 21.38], [-1.098, -0.724, 23.061], [-1.096, 1.144, 24.589], [-1.107, 1.147, 21.376], [-2.72, 2.079, 23.068], [-2.721, 3.949, 24.59], [-2.721, 3.944, 21.378], [-4.34, 4.88, 23.058], [-4.336, 6.746, 24.588], [-4.335, 6.749, 21.371], [-5.951, 7.684, 23.061], [-5.946, 9.548, 24.598], [-5.959, 9.562, 21.389], [-2.158, 7.485, 17.694], [-4.841, 4.675, 17.693], [-1.074, 3.738, 17.694], [-7.543, 1.884, 17.685], [-3.762, 0.93, 17.683], [0.009, 0.003, 17.694], [-6.479, -1.867, 17.682], [-5.932, 8.401, 17.692], [-8.63, 5.609, 17.694], [-2.692, 5.289, 15.873], [-5.386, 2.484, 15.872], [-1.612, 1.548, 15.869], [-8.094, -0.312, 15.872], [-4.316, -1.26, 15.873], [-3.778, 9.025, 15.873], [-7.015, -4.058, 15.869], [-6.472, 6.215, 15.873], [-9.17, 3.422, 15.868], [-8.627, -2.489, 14.05], [-3.228, 3.115, 14.05], [-7.547, -6.229, 14.045], [-5.928, 0.31, 14.052], [-2.155, -0.626, 14.05], [-9.708, 1.246, 14.049], [-4.85, -3.431, 14.05], [-4.311, 6.85, 14.052], [-7.004, 4.046, 14.048], [-2.158, 7.475, 10.643], [-4.855, 4.672, 10.643], [-1.079, 3.737, 10.643], [-7.552, 1.869, 10.643], [-3.776, 0.934, 10.643], [0.0, 0.0, 10.643], [-6.473, -1.869, 10.643], [-5.934, 8.409, 10.643], [-8.631, 5.606, 10.643], [-2.697, 5.295, 8.823], [-5.394, 2.492, 8.823], [-1.618, 1.557, 8.823], [-8.092, -0.311, 8.823], [-4.316, -1.246, 8.823], [-3.776, 9.032, 8.823], [-7.013, -4.049, 8.823], [-6.473, 6.229, 8.823], [-9.17, 3.426, 8.823], [-8.631, -2.492, 7.0], [-3.237, 3.114, 7.0], [-7.552, -6.229, 7.0], [-5.934, 0.311, 7.0], [-2.158, -0.623, 7.0], [-9.71, 1.246, 7.0], [-4.855, -3.426, 7.0], [-4.316, 6.852, 7.0], [-7.013, 4.049, 7.0]]}, "structure_after_dft": {"cell_A": [[-3.237, 11.212, 0.0], [-8.092, -8.409, 0.0], [0.0, 0.0, 31.609]], "symbols": ["Mo", "S", "Se", "Mo", "S", "Se", "Mo", "S", "Se", "Mo", "S", "Se", "Mo", "S", "Se", "Mo", "S", "Se", "Mo", "S", "Se", "Mo", "S", "Se", "Mo", "S", "Se", "Mo", "S", "Se", "Mo", "S", "Se", "Mo", "S", "Se", "Mo", "S", "Se", "Te", "Te", "Te", "Te", "Te", "Te", "Te", "Te", "Te", "Zr", "Zr", "Zr", "Zr", "Zr", "Zr", "Zr", "Zr", "Zr", "Te", "Te", "Te", "Te", "Te", "Te", "Te", "Te", "Te", "Te", "Te", "Te", "Te", "Te", "Te", "Te", "Te", "Te", "Zr", "Zr", "Zr", "Zr", "Zr", "Zr", "Zr", "Zr", "Zr", "Te", "Te", "Te", "Te", "Te", "Te", "Te", "Te", "Te"], "positions_A": [[-7.57, -6.331, 22.941], [-7.572, -4.468, 24.468], [-7.561, -4.459, 21.252], [-9.189, -3.533, 22.944], [-9.198, -1.669, 24.473], [-9.174, -1.665, 21.258], [-10.805, -0.729, 22.939], [-10.808, 1.137, 24.467], [-10.804, 1.142, 21.248], [-5.948, -3.529, 22.956], [-5.949, -1.667, 24.492], [-5.942, -1.652, 21.286], [-7.57, -0.731, 22.97], [-7.579, 1.143, 24.488], [-7.567, 1.13, 21.28], [-9.191, 2.074, 22.951], [-9.191, 3.948, 24.466], [-9.19, 3.939, 21.25], [-4.33, -0.722, 22.974], [-4.331, 1.152, 24.491], [-4.347, 1.144, 21.285], [-5.958, 2.079, 22.97], [-5.955, 3.958, 24.473], [-5.963, 3.935, 21.258], [-7.573, 4.883, 22.944], [-7.563, 6.749, 24.469], [-7.569, 6.757, 21.252], [-1.093, -0.722, 22.946], [-1.093, 1.146, 24.468], [-1.105, 1.149, 21.253], [-2.718, 2.082, 22.954], [-2.72, 3.953, 24.467], [-2.721, 3.943, 21.249], [-4.338, 4.882, 22.939], [-4.332, 6.749, 24.46], [-4.334, 6.751, 21.24], [-5.948, 7.688, 22.942], [-5.939, 9.55, 24.477], [-5.957, 9.569, 21.264], [-2.164, 7.482, 17.678], [-4.844, 4.674, 17.679], [-1.074, 3.735, 17.674], [-7.551, 1.881, 17.664], [-3.762, 0.929, 17.663], [0.003, 0.001, 17.672], [-6.483, -1.874, 17.662], [-5.935, 8.397, 17.675], [-8.634, 5.601, 17.672], [-2.693, 5.297, 15.858], [-5.387, 2.493, 15.857], [-1.613, 1.558, 15.847], [-8.093, -0.307, 15.857], [-4.315, -1.25, 15.857], [-3.778, 9.033, 15.855], [-7.012, -4.051, 15.847], [-6.472, 6.225, 15.856], [-9.17, 3.428, 15.845], [-8.631, -2.488, 14.04], [-3.234, 3.118, 14.04], [-7.55, -6.229, 14.03], [-5.932, 0.312, 14.044], [-2.159, -0.625, 14.039], [-9.712, 1.244, 14.038], [-4.851, -3.429, 14.039], [-4.314, 6.85, 14.042], [-7.007, 4.047, 14.038], [-2.158, 7.475, 10.834], [-4.855, 4.672, 10.834], [-1.079, 3.737, 10.834], [-7.552, 1.869, 10.834], [-3.776, 0.934, 10.834], [0.0, 0.0, 10.834], [-6.473, -1.869, 10.834], [-5.934, 8.409, 10.834], [-8.631, 5.606, 10.834], [-2.697, 5.295, 9.024], [-5.394, 2.492, 9.024], [-1.618, 1.557, 9.024], [-8.092, -0.311, 9.024], [-4.316, -1.246, 9.024], [-3.776, 9.032, 9.024], [-7.013, -4.049, 9.024], [-6.473, 6.229, 9.024], [-9.17, 3.426, 9.024], [-8.631, -2.492, 7.202], [-3.237, 3.114, 7.202], [-7.552, -6.229, 7.202], [-5.934, 0.311, 7.202], [-2.158, -0.623, 7.202], [-9.71, 1.246, 7.202], [-4.855, -3.426, 7.202], [-4.316, 6.852, 7.202], [-7.013, 4.049, 7.202]]}}, {"contact_thickness": "2 layers", "contact_strains": [0.0204, 0.0204], "area_A2": 172.38, "weight": 0.555, "values": {"electron_barrier_eV": 1.358, "hole_barrier_eV": 0.59, "work_function_of_slab_underside_eV": 5.077, "vacuum_level_change_on_adding_sheet_eV": 0.665, "rigid_work_of_separation_J_per_m2": 0.265, "spacing_between_outer_planes_A": 3.576}, "largest_force_eV_per_A": 0.018, "structure_from_learned_potential": {"cell_A": [[-1.618, -14.015, 0.0], [11.328, -8.409, 0.0], [0.0, 0.0, 31.201]], "symbols": ["Mo", "S", "Se", "Mo", "S", "Se", "Mo", "S", "Se", "Mo", "S", "Se", "Mo", "S", "Se", "Mo", "S", "Se", "Mo", "S", "Se", "Mo", "S", "Se", "Mo", "S", "Se", "Mo", "S", "Se", "Mo", "S", "Se", "Mo", "S", "Se", "Mo", "S", "Se", "Mo", "S", "Se", "Mo", "S", "Se", "Mo", "S", "Se", "Mo", "S", "Se", "Mo", "S", "Se", "Mo", "S", "Se", "Te", "Te", "Te", "Te", "Te", "Te", "Te", "Te", "Te", "Te", "Te", "Te", "Zr", "Zr", "Zr", "Zr", "Zr", "Zr", "Zr", "Zr", "Zr", "Zr", "Zr", "Zr", "Te", "Te", "Te", "Te", "Te", "Te", "Te", "Te", "Te", "Te", "Te", "Te", "Te", "Te", "Te", "Te", "Te", "Te", "Te", "Te", "Te", "Te", "Te", "Te", "Zr", "Zr", "Zr", "Zr", "Zr", "Zr", "Zr", "Zr", "Zr", "Zr", "Zr", "Zr", "Te", "Te", "Te", "Te", "Te", "Te", "Te", "Te", "Te", "Te", "Te", "Te"], "positions_A": [[4.051, -28.513, 22.623], [4.045, -26.639, 24.143], [4.058, -26.651, 20.932], [2.434, -25.708, 22.606], [2.448, -23.844, 24.142], [2.418, -23.831, 20.93], [0.816, -22.903, 22.639], [0.833, -21.036, 24.172], [0.794, -21.03, 20.966], [8.908, -31.314, 22.668], [8.906, -29.445, 24.202], [8.908, -29.446, 20.998], [7.288, -28.512, 22.667], [7.278, -26.626, 24.172], [7.296, -26.664, 20.965], [5.668, -25.709, 22.618], [5.668, -23.831, 24.131], [5.67, -23.85, 20.917], [4.052, -22.904, 22.598], [4.058, -21.04, 24.132], [4.044, -21.028, 20.917], [2.434, -20.1, 22.619], [2.438, -18.23, 24.144], [2.426, -18.233, 20.932], [0.814, -17.298, 22.622], [0.816, -15.422, 24.138], [0.812, -15.438, 20.924], [10.524, -28.51, 22.667], [10.53, -26.625, 24.173], [10.516, -26.659, 20.966], [8.904, -25.708, 22.639], [8.902, -23.824, 24.142], [8.91, -23.857, 20.931], [7.287, -22.906, 22.599], [7.28, -21.042, 24.132], [7.301, -21.031, 20.918], [5.671, -20.103, 22.6], [5.658, -18.244, 24.143], [5.687, -18.223, 20.932], [4.052, -17.3, 22.608], [4.043, -15.432, 24.138], [4.062, -15.43, 20.924], [2.433, -14.496, 22.601], [2.439, -12.633, 24.137], [2.43, -12.62, 20.923], [0.817, -11.692, 22.623], [0.826, -9.837, 24.174], [0.806, -9.806, 20.968], [10.524, -22.905, 22.608], [10.524, -21.043, 24.145], [10.531, -21.027, 20.933], [8.908, -20.104, 22.621], [8.896, -18.249, 24.174], [8.925, -18.217, 20.968], [7.289, -17.301, 22.64], [7.27, -15.433, 24.174], [7.311, -15.432, 20.968], [0.007, 0.002, 17.28], [-0.8, -7.009, 17.272], [1.636, -3.734, 17.279], [0.818, -10.756, 17.28], [3.256, -7.486, 17.279], [5.672, -4.21, 17.28], [2.437, -14.484, 17.281], [4.869, -11.213, 17.28], [7.292, -7.944, 17.276], [6.475, -14.945, 17.279], [8.913, -11.667, 17.278], [8.087, -18.692, 17.278], [0.281, -15.418, 15.549], [1.09, -8.418, 15.556], [3.513, -5.148, 15.551], [2.71, -12.155, 15.55], [5.137, -8.886, 15.543], [7.557, -5.612, 15.544], [4.321, -15.891, 15.55], [6.758, -12.62, 15.55], [9.183, -9.344, 15.542], [8.367, -16.356, 15.555], [10.801, -13.083, 15.555], [9.988, -20.09, 15.551], [0.547, -13.081, 13.824], [1.356, -6.077, 13.826], [3.785, -2.806, 13.824], [2.972, -9.813, 13.823], [5.4, -6.541, 13.82], [6.213, -17.283, 13.823], [4.595, -13.549, 13.823], [7.023, -10.282, 13.819], [7.833, -21.021, 13.82], [8.643, -14.017, 13.825], [11.071, -10.749, 13.822], [10.258, -17.751, 13.826], [0.0, 0.0, 10.458], [-0.809, -7.008, 10.458], [1.618, -3.737, 10.458], [0.809, -10.745, 10.458], [3.237, -7.475, 10.458], [5.664, -4.204, 10.458], [2.428, -14.482, 10.458], [4.855, -11.212, 10.458], [7.282, -7.942, 10.458], [6.473, -14.95, 10.458], [8.901, -11.679, 10.458], [8.092, -18.687, 10.458], [0.27, -15.417, 8.729], [1.079, -8.409, 8.729], [3.506, -5.139, 8.729], [2.697, -12.146, 8.729], [5.125, -8.876, 8.729], [7.552, -5.606, 8.729], [4.316, -15.884, 8.729], [6.743, -12.614, 8.729], [9.17, -9.343, 8.729], [8.361, -16.351, 8.729], [10.789, -13.081, 8.729], [9.98, -20.088, 8.729], [0.539, -13.081, 7.0], [1.349, -6.073, 7.0], [3.776, -2.803, 7.0], [2.967, -9.811, 7.0], [5.394, -6.54, 7.0], [6.204, -17.285, 7.0], [4.585, -13.548, 7.0], [7.013, -10.278, 7.0], [7.822, -21.023, 7.0], [8.631, -14.015, 7.0], [11.059, -10.745, 7.0], [10.249, -17.752, 7.0]]}, "structure_after_dft": {"cell_A": [[-1.618, -14.015, 0.0], [11.328, -8.409, 0.0], [0.0, 0.0, 31.201]], "symbols": ["Mo", "S", "Se", "Mo", "S", "Se", "Mo", "S", "Se", "Mo", "S", "Se", "Mo", "S", "Se", "Mo", "S", "Se", "Mo", "S", "Se", "Mo", "S", "Se", "Mo", "S", "Se", "Mo", "S", "Se", "Mo", "S", "Se", "Mo", "S", "Se", "Mo", "S", "Se", "Mo", "S", "Se", "Mo", "S", "Se", "Mo", "S", "Se", "Mo", "S", "Se", "Mo", "S", "Se", "Mo", "S", "Se", "Te", "Te", "Te", "Te", "Te", "Te", "Te", "Te", "Te", "Te", "Te", "Te", "Zr", "Zr", "Zr", "Zr", "Zr", "Zr", "Zr", "Zr", "Zr", "Zr", "Zr", "Zr", "Te", "Te", "Te", "Te", "Te", "Te", "Te", "Te", "Te", "Te", "Te", "Te", "Te", "Te", "Te", "Te", "Te", "Te", "Te", "Te", "Te", "Te", "Te", "Te", "Zr", "Zr", "Zr", "Zr", "Zr", "Zr", "Zr", "Zr", "Zr", "Zr", "Zr", "Zr", "Te", "Te", "Te", "Te", "Te", "Te", "Te", "Te", "Te", "Te", "Te", "Te"], "positions_A": [[4.053, -28.513, 22.54], [4.045, -26.641, 24.057], [4.063, -26.649, 20.84], [2.438, -25.706, 22.525], [2.452, -23.845, 24.06], [2.421, -23.825, 20.843], [0.821, -22.9, 22.565], [0.838, -21.032, 24.094], [0.792, -21.026, 20.884], [8.912, -31.314, 22.598], [8.909, -29.443, 24.126], [8.909, -29.444, 20.924], [7.287, -28.511, 22.597], [7.279, -26.623, 24.093], [7.295, -26.666, 20.883], [5.67, -25.708, 22.543], [5.671, -23.83, 24.05], [5.671, -23.849, 20.833], [4.054, -22.902, 22.524], [4.061, -21.036, 24.051], [4.044, -21.027, 20.834], [2.435, -20.096, 22.544], [2.44, -18.223, 24.058], [2.423, -18.234, 20.841], [0.814, -17.294, 22.541], [0.821, -15.417, 24.046], [0.809, -15.436, 20.827], [10.527, -28.505, 22.598], [10.533, -26.617, 24.093], [10.51, -26.659, 20.882], [8.904, -25.704, 22.564], [8.907, -23.82, 24.059], [8.906, -23.856, 20.842], [7.29, -22.903, 22.524], [7.285, -21.04, 24.051], [7.301, -21.029, 20.834], [5.673, -20.101, 22.524], [5.658, -18.241, 24.059], [5.69, -18.224, 20.842], [4.053, -17.298, 22.524], [4.043, -15.43, 24.045], [4.064, -15.431, 20.827], [2.436, -14.494, 22.513], [2.444, -12.634, 24.046], [2.433, -12.614, 20.827], [0.822, -11.69, 22.541], [0.834, -9.838, 24.093], [0.81, -9.798, 20.884], [10.526, -22.901, 22.524], [10.532, -21.042, 24.058], [10.531, -21.022, 20.841], [8.912, -20.101, 22.544], [8.9, -18.25, 24.094], [8.929, -18.214, 20.884], [7.291, -17.302, 22.564], [7.268, -15.434, 24.092], [7.315, -15.434, 20.882], [0.006, 0.002, 17.284], [-0.805, -7.007, 17.266], [1.637, -3.728, 17.277], [0.814, -10.762, 17.276], [3.253, -7.485, 17.276], [5.665, -4.204, 17.284], [2.432, -14.482, 17.286], [4.86, -11.215, 17.284], [7.287, -7.942, 17.287], [6.463, -14.942, 17.277], [8.908, -11.664, 17.277], [8.081, -18.692, 17.276], [0.276, -15.41, 15.545], [1.087, -8.416, 15.552], [3.512, -5.143, 15.549], [2.706, -12.151, 15.546], [5.136, -8.883, 15.548], [7.547, -5.608, 15.548], [4.313, -15.885, 15.545], [6.75, -12.61, 15.548], [9.177, -9.334, 15.548], [8.357, -16.35, 15.552], [10.798, -13.073, 15.552], [9.979, -20.087, 15.549], [0.543, -13.079, 13.812], [1.354, -6.075, 13.82], [3.779, -2.804, 13.812], [2.972, -9.813, 13.815], [5.398, -6.544, 13.812], [6.204, -17.285, 13.814], [4.591, -13.548, 13.812], [7.02, -10.277, 13.812], [7.824, -21.02, 13.812], [8.637, -14.013, 13.82], [11.064, -10.742, 13.814], [10.251, -17.752, 13.82], [0.0, 0.0, 10.604], [-0.809, -7.008, 10.604], [1.618, -3.737, 10.604], [0.809, -10.745, 10.604], [3.237, -7.475, 10.604], [5.664, -4.204, 10.604], [2.428, -14.482, 10.604], [4.855, -11.212, 10.604], [7.282, -7.942, 10.604], [6.473, -14.95, 10.604], [8.901, -11.679, 10.604], [8.092, -18.687, 10.604], [0.27, -15.417, 8.873], [1.079, -8.409, 8.873], [3.506, -5.139, 8.873], [2.697, -12.146, 8.873], [5.125, -8.876, 8.873], [7.552, -5.606, 8.873], [4.316, -15.884, 8.873], [6.743, -12.614, 8.873], [9.17, -9.343, 8.873], [8.361, -16.351, 8.873], [10.789, -13.081, 8.873], [9.98, -20.088, 8.873], [0.539, -13.081, 7.137], [1.349, -6.073, 7.137], [3.776, -2.803, 7.137], [2.967, -9.811, 7.137], [5.394, -6.54, 7.137], [6.204, -17.285, 7.137], [4.585, -13.548, 7.137], [7.013, -10.278, 7.137], [7.822, -21.023, 7.137], [8.631, -14.015, 7.137], [11.059, -10.745, 7.137], [10.249, -17.752, 7.137]]}}], "notes_on_the_results": {"notes": ["the sheet is polar, so its ionisation energy and affinity are those of the side that faces the contact; on the free sheet's far side the vacuum level differs from that side's by +0.74 eV, in r²SCAN"]}, "run_times": ["starting structure from the learned potential PET-MAD, 2 runs (93 to 129 atoms): 40 to 53 s each on 16 vCPUs (AMD EPYC).", "r²SCAN+rVV10 relaxation in our DFT code (93 atoms): 1,539 s on 16 vCPUs (AMD EPYC).", "r²SCAN+rVV10 single point in our DFT code, 2 runs (93 to 129 atoms): 125 to 488 s each on 60 vCPUs (AMD EPYC, Intel Xeon).", "r²SCAN+rVV10 single points on the whole and its two parts in our DFT code (93 atoms): 247 s on 16 vCPUs (AMD EPYC).", "r²SCAN+rVV10 relaxation in our DFT code (129 atoms): 746 s on 60 vCPUs (AMD EPYC).", "r²SCAN+rVV10 single points on the whole and its two parts in our DFT code (129 atoms): 264 s on 60 vCPUs (AMD EPYC)."]}